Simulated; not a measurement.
{"formula": "TiNiSb", "space_group": "F-43m", "property": "the band gap in LAK, TASK, mTASK or HLE17, semilocal stand-ins for a hybrid", "method": {"name": "a meta-GGA made for gaps, starting from the crystal as relaxed in r²SCAN", "program": "VASP 6.6.1", "settings": {"functional": "LAK"}, "run_in": "LAK", "in_general": "Each meta-GGA is self-consistent on the ground state's structure and magnetic order, without spin–orbit coupling. Against measured gaps, our mean signed errors for s–p semiconductors and for insulators over 4.5 eV were: TASK +0.1 and −0.5 eV, mTASK +0.4 and +0.5, LAK −0.2 and −2.4, HLE17 −0.3 and −1.7, and r²SCAN −0.6 and −2.5. All were low for oxides with empty d shells, and TASK averaged −0.7 in oxides and fluorides. VASP gives the levels, and our own scripts find the band edges. Any check in GPAW calls Libxc through a wrapper of our own for LAK and HLE17, and makes some of its PAW files afresh."}, "structure": {"cell": {"a": 5.917}, "sites": [["Ti", "4a", 0, 0, 0], ["Ni", "4c", 0.25, 0.25, 0.25], ["Sb", "4b", 0.5, 0.5, 0.5]], "relaxed_in": "r²SCAN", "starting_structure": "a measured one from the Crystallography Open Database"}, "values": {"band_gap_in_LAK_in_eV": 0, "excess_of_the_least_direct_gap_over_the_band_gap_in_LAK_in_eV": null}, "notes_on_the_results": {"notes": ["Band gap in LAK, by VASP, on the structure and in the magnetic order that r²SCAN gave: none, as the valence and conduction bands overlap, by at least 0.61 eV. It keeps the ground state's symmetry and order of moments, so a gapped state with the orbitals or the charges ordered otherwise would be missed.", "Band gap in r²SCAN itself, by our DFT code in the ground state: none, as the valence and conduction bands overlap, by at least 0.55 eV.", "Moments within atomic spheres in LAK: Ti 0.44 μB (r²SCAN has 0.46)."]}, "run_times": {"this_calculation": ["VASP, LAK ground state and band-edge search, including its r²SCAN start (6 atoms, 256 k-points, spin-polarised): 9.4 min on 16 vCPUs (Intel Xeon)."]}}